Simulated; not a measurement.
{"formula": "GdYPt2Ga4", "space_group": "Amm2", "property": "magnetic ground state among collinear orders", "method": {"name": "r²SCAN", "program": "dft", "known_error": "On compounds whose moments are Gd's in our tests, it told rightly whether a magnet has a net moment or is an antiferromagnet in 74 of 88, and gave a net moment to 14 of the 68 antiferromagnets. Its competing phases and elements may have used any of our builds. Put on one zero, their energies agreed within 0.13 meV per atom in nine of ten, but about one magnetic run in fifty ended in another state."}, "notes": ["The moments are spins alone, and a site's is that within a sphere whose radius is about 0.4 of its atom's shortest bond.", "The values with spin–orbit coupling rest on a further run, with no atom moved and the spins started along c. All the others leave it out.", "r²SCAN can choose the wrong magnetic order in a metal."], "caution": "Some of these results are doubtful; see the notes after them.", "values": {"magnetic_order": "antiferromagnetic", "kind_of_order_is_decided_in_this_method": false, "net_moment_μB_per_formula_unit": 0.0, "site_moments_μB": {"Gd": [7.08, -7.08]}, "with_spin_orbit": {"sizes_of_spin_moments_μB": {"Gd": 7.05}}, "without_it_on_the_same_k_points": {"sizes_of_spin_moments_μB": {"Gd": 7.08}}, "list_of_orders": [{"order": "the ground state's order (spins opposed in all of the Gd–Gd pairs at 4.38 Å, half at 5.54 Å and all at 6.63 Å)", "energy_meV_per_magnetic_atom": -4.1}, {"order": "spins opposed in all of the Gd–Gd pairs at 4.38 Å, half at 5.54 Å and none at 6.63 Å", "energy_meV_per_magnetic_atom": -1.3}, {"order": "spins opposed in none of the Gd–Gd pairs at 4.38 Å, all at 5.54 Å and none at 6.63 Å", "energy_meV_per_magnetic_atom": -0.5}, {"order": "parallel spins", "energy_meV_per_magnetic_atom": 0}]}, "structure": {"cell": {"a": 6.629, "b": 4.377, "c": 10.184}, "sites": [["Gd", "2a", 0, 0, 0], ["Y", "2b", 0.5, 0, 0.1713], ["Pt", "2a", 0, 0, 0.288], ["Pt", "2b", 0.5, 0, 0.8826], ["Ga", "4c", 0.197, 0, 0.716], ["Ga", "4c", 0.3041, 0, 0.4542]], "relaxed_in": "r²SCAN", "starting_structure": "a calculated one from the Open Quantum Materials Database"}, "ground_state": {"method": "r²SCAN", "program": "dft", "energy_above_hull_meV_per_atom": 1}, "notes_on_the_results": {"notes": ["By their coarse meshes of k-points, the list's energies can be several meV off.", "The magnetic order is undecided, since the lowest states are too close to rank with confidence. One of them has a net moment of 7.2 μB per formula unit, and the values are for another. Spins are opposed in all of the Gd–Gd pairs at 4.38 Å and in half at 5.54 Å. The spins form alternating (111) layers, 3.4 Å apart.", "This is the lowest state found from six collinear starts. The list's distances and energies, per Gd, are from rougher runs with fewer k-points, on the structure relaxed from parallel spins. With the full k-points, and relaxed only where that promised a gain, this state lies 2.8 meV per Gd below parallel spins. Relaxing this order promised next to no gain, so its structure is the one to which the parallel start relaxed. The list leaves out further states, from +1.8 up."]}}